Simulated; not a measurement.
{"formula": "AgMg2F5", "space_group": "Cmcm", "property": "lattice thermal conductivity", "of": {"temperature_K": 300}, "method": {"name": "the phonons' Boltzmann equation with three-phonon, four-phonon and isotope scattering, and wave-like tunnelling between branches, on forces from r²SCAN", "program": "The DFT code, phono3py 4.13 and FourPhonon 1.3, with our own scripts for the force constants", "known_error": "In our test of r²SCAN near 300 K on 44 crystals that are bonded in three dimensions, it lay typically 13% above single crystals' measured values and 50% above polycrystals', and one in ten was off by a factor of 2."}, "notes": ["The crystal is taken as perfectly ordered, and any mixing of its elements on one kind of site, as in a solid solution, would usually lower the conductivity, and greatly if their masses differ widely.", "The conductivity is a mean over directions, for the perfect lattice as it is at 0 K, whether or not that survives to this temperature.", "The force constants were fitted to the forces in 86 randomly displaced supercells, with Born charges found by perturbation theory with r²SCAN.", "The strongest bonds set the cubic forces' share, which says little of a loosely held atom.", "The carriers' medians are weighted by the heat that each mode carries, and that of the free path needn't be the product of the other two. These medians follow whichever modes still carry the heat, so more scattering can raise them.", "Branches are counted from the lowest at each wavevector.", "The phonons' mesh has 550 wavevectors, and a listed mode's share of the heat is that of all its equivalent wavevectors together. The modes nearest Γ also stand for the longer waves that the mesh misses, so their shares, and those of the lowest frequencies, depend on the mesh. The four-phonon rates are sampled at random, so the lifetime and share of a mode that is scattered mostly that way can be far off.", "Tunnelling between branches is in the conductivity, and is left out of the shares of the heat and of the medians.", "An element's sites are numbered in the order in which the structure lists them.", "Wavevectors q are in the reciprocal axes of the conventional cell.", "The remaining notes are on the crystal's structure and ground state.", "r²SCAN puts Cu's and Ag's filled d levels too high, so such a compound's gap is typically 1 to 2 eV too narrow, and can close."], "values": {"conductivity_W_per_m_K": 3.7, "conductivity_by_axis_W_per_m_K": {"a": 4.4, "b": 3.1, "c": 3.4}, "isotopically_pure_conductivity_W_per_m_K": 3.7, "conductivity_in_100_nm_grains_W_per_m_K": 2.8, "conductivity_by_axis_within_one_100_nm_grain_W_per_m_K": {"a": 3.7, "b": 2.0, "c": 2.6}, "frequency_below_which_heat_is_carried_in_100_nm_grains_cm-1": {"50%": 107, "90%": 337}, "percent_of_heat_by_the_lowest_three_branches_in_100_nm_grains": 38, "lattice_thermal_diffusivity_mm2_per_s": 1.3, "isochoric_heat_capacity_MJ_per_m3_K": 2.83, "heat_carriers": {"median_free_path_nm": 15, "median_speed_km_per_s": 2.3, "median_lifetime_ps": 6.6, "percent_of_heat_capacity_that_carries_half_the_heat": 0.79}, "frequency_below_which_heat_is_carried_cm-1": {"50%": 48, "90%": 300}, "percent_of_heat_by_frequency_cm-1": {"0 to 50": 51, "50 to 100": 12, "100 to 150": 10, "150 to 200": 8, "200 to 250": 5, "250 to 300": 4, "300 to 350": 4, "350 to 400": 2, "over 400": 4}, "percent_of_heat_by_branch": {"1": 24, "2": 21, "3": 11, "4": 3, "5": 3, "6": 2, "7 to 48": 38}, "modes_that_carry_the_most_heat": [{"branch": 2, "at": "q = (0, 1/5, 0)", "equivalent_wavevectors": 2, "frequency_cm-1": 16, "speed_km_per_s": 2.4, "lifetime_ps": 220, "percent_of_heat": 5.4}, {"branch": 1, "at": "q = (1/11, 0, 0)", "equivalent_wavevectors": 2, "frequency_cm-1": 20, "speed_km_per_s": 2.5, "lifetime_ps": 100, "percent_of_heat": 3.3}, {"branch": 1, "at": "q = (1/11, 0, 1/5)", "equivalent_wavevectors": 4, "frequency_cm-1": 24, "speed_km_per_s": 2.3, "lifetime_ps": 69, "percent_of_heat": 3.1}, {"branch": 1, "at": "q = (0, 1/5, 0)", "equivalent_wavevectors": 2, "frequency_cm-1": 16, "speed_km_per_s": 2.3, "lifetime_ps": 130, "percent_of_heat": 3.0}, {"branch": 1, "at": "q = (0, 0, 1/5)", "equivalent_wavevectors": 2, "frequency_cm-1": 15, "speed_km_per_s": 2.2, "lifetime_ps": 120, "percent_of_heat": 2.5}, {"branch": 3, "at": "q = (0, 1/5, 0)", "equivalent_wavevectors": 2, "frequency_cm-1": 28, "speed_km_per_s": 3.9, "lifetime_ps": 35, "percent_of_heat": 2.2}, {"branch": 3, "at": "q = (0, 0, 1/5)", "equivalent_wavevectors": 2, "frequency_cm-1": 37, "speed_km_per_s": 5.2, "lifetime_ps": 19, "percent_of_heat": 2.2}, {"branch": 2, "at": "q = (0, 1/5, 1/5)", "equivalent_wavevectors": 4, "frequency_cm-1": 25, "speed_km_per_s": 2.6, "lifetime_ps": 42, "percent_of_heat": 2.2}], "heat_capacity_weighted_anharmonic_linewidth_percent_of_frequency": 3.9, "cubic_forces_at_classical_thermal_displacements_percent_of_harmonic": 21, "four_phonon_percent_of_heat_carrying_phonons_scattering": 15, "tunnelling_percent_of_conductivity": 18}, "structure": {"cell": {"a": 3.897, "b": 10.141, "c": 10.009}, "sites": [["Ag", "4c", 0, 0.0675, 0.25], ["Mg", "8f", 0, 0.357, 0.0604], ["F", "4c", 0, 0.308, 0.25], ["F", "8f", 0, 0.1759, 0.5348], ["F", "8f", 0, 0.4547, 0.6134]], "relaxed_in": "r²SCAN", "starting_structure": "a calculated one from the Alexandria database"}, "ground_state": {"method": "r²SCAN", "program": "dft", "energy_above_hull_meV_per_atom": 51, "magnetic_order": "none"}, "notes_on_the_results": {"notes": ["The conductivity would be 16% higher without four-phonon scattering, and unchanged in the relaxation-time approximation.", "Our own correction for the longest sound waves, which phono3py's mesh samples poorly, gives 12% of the conductivity.", "The grains' walls are taken to scatter every phonon. The conductivity in grains includes 0.64 W/(m K) of tunnelling, which was calculated again with the walls' scattering added to the modes' widths. The values by axis within one grain include tunnelling.", "Tunnelling isn't calculated again for the mean values without four-phonon scattering and with one isotope of each element, but is held at 0.64 W/(m K).", "By the fitted force constants, the lowest optical mode at Γ is 62 cm⁻¹, moving the atoms mostly along a, with 81% of its kinetic energy on Ag and 19% on F (17% on F3); and the lowest mode of the waves that double the cell, at q = (0, 0, 1/2), is 37 cm⁻¹, moving the atoms mostly along b, with 49% of its kinetic energy on Ag, 34% on F (14% on F2 and 13% on F3) and 17% on Mg. Under 40 cm⁻¹ the fit can be off by tens of cm⁻¹, and can hide a weak instability. A mode can be low because its atoms are heavy, so these shares needn't show which atom is held most loosely.", "A separate calculation of its harmonic spectrum, by frozen waves, found no imaginary mode at its own wavevectors."]}, "run_times": {"this_property": ["Drawing of randomly displaced supercells: 2 s on 4 vCPUs (AMD EPYC).", "r²SCAN single point, 84 runs: from 5 s (64 atoms, 8 k-points) to 18 s (80 atoms, 2×2×2 k-mesh) on 16 vCPUs (AMD EPYC), summing to 15 min.", "r²SCAN single point, 6 runs (48 atoms): from 16 s (8 k-points) to 21 s (2×2×2 k-mesh) on 4 vCPUs (AMD EPYC), summing to 1.9 min.", "r²SCAN DFPT permittivity and Born charges with their ground state (16 atoms, 80 k-points, further k-points of its own for the field's response): 21 s on 16 vCPUs (AMD EPYC).", "phono3py and FourPhonon, phonon Boltzmann transport with three-phonon scattering and randomly sampled four-phonon processes, after a fit of force constants to given forces (16 atoms, 550 three-phonon q-points): 3.5 min on 16 vCPUs (AMD EPYC).", "Together these used 5.1 vCPU-hours."]}}